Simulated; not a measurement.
{"formula": "ZnSnN2", "space_group": "I-42d", "property": "point defect", "of": {"defect": "Al on Sn's site"}, "method": {"name": "HSE06 supercell at one k-point, with the atoms held where r²SCAN left them after a search in PBEsol, and corrected for its size", "program": "VASP 6.6.1, with our DFT code for the band gap and the permittivities, and pydefect 0.10.1 for the correction", "known_error": "Only two deep acceptors' levels were checked, which were 0.06 and 0.13 eV deeper than measured."}, "notes": ["Only the nearest neighbours are listed, so longer bonds may be left out.", "A shallow level's depth isn't the hybrid's own, since the model takes its mass and permittivity from the study in r²SCAN."], "caution": "Some of these results are doubtful; see the notes after them.", "structure": {"cell": {"a": 4.745, "c": 9.575}, "sites": [["Zn", "4a", 0, 0, 0], ["Sn", "4b", 0, 0, 0.5], ["N", "8d", 0.2468, 0.25, 0.125]], "relaxed_in": "r²SCAN", "starting_structure": "a calculated one from the Open Quantum Materials Database"}, "values": {"host_band_gap_eV": 1.17, "stable_charges": [0, -1], "transition_levels": [{"charges": "0/-1", "above_valence_band_eV": 0.05, "below_conduction_band_eV": 1.12, "kind": "shallow acceptor"}]}, "ground_state": {"method": "r²SCAN", "program": "our DFT code", "energy_above_hull_meV_per_atom": 8, "magnetic_order": "none"}, "notes_on_the_results": {"notes": ["Charges from +1 to −1 were calculated, in a supercell of 64 atoms whose images lie 9.5 Å apart. There, at one mean-value k-point, away from Γ, VASP relaxed ten defect structures with PBEsol, and then, with r²SCAN, the best at each charge that the defect held. A relaxation stops, often at its first step in the second functional, once it is predicted to gain under 4 meV more in the first or 8 meV in the second, and that gain is counted. One that runs out of steps may have up to 50 meV left. The size correction (after Kumagai and Oba) uses a static permittivity of 12.5 to 12.8 by axis, from our DFT code's perturbation theory with r²SCAN. That functional gives this crystal a direct gap of only 0.39 eV, so the permittivity is a rough one, from a coarse k-mesh that avoids the points of high symmetry.", "VASP then ran HSE06 on two of the defect's structures and on the perfect cell, with the atoms held. Those are the states that were stable in r²SCAN or might become so, and the hybrid hasn't tested any other charge. The valence-band top is the perfect cell's highest level, moved by r²SCAN's step from its k-point to the true top, and the gap of 1.2 eV is HSE06's by our DFT code. These values leave out spin–orbit coupling, which hardly changes the ground state's gap.", "As the Fermi level rises through the gap, the defect's charge goes from 0 to −1. (0/−1) is shallow: no deeper state of its hole was found, and a hydrogen-like model with a calculated band mass of 0.63 free-electron masses binds it by roughly 0.054 eV. No positive state was found to be stable in the gap.", "Counting from the valence-band top, the study from r²SCAN's energies, in the same gap, has (0/−1) shallow, about 0.054 eV from the valence-band top by a hydrogen-like model.", "At a charge of −1, it has 4 N at 1.91 Å, where Sn had 4 N at 2.07 Å.", "In HSE06 some of the charge is in a band at a charge of 0, so that state is left out.", "These further numbers aren't settled. A state at a charge of 0 isn't counted, since some of the charge is in a band. If it is counted, then by HSE06's own states, at 0 and −1, (0/−1) lies 0.18 eV above the valence-band top. The energy of so spread a hole depends on the cell. At its one k-point, the perfect crystal's highest filled level lies 0.13 eV below the valence-band top, and the hole gains up to 0.15 eV by exchange with itself.", "The remaining notes are on the crystal's structure and ground state.", "The crystal lies 8 meV per atom above another structure of this formula, one from the Materials Project in space group Pna2_1.", "In r²SCAN, a gap as narrow as this crystal's is often half the real one, or less."]}, "run_times": {"this_property": ["Our DFT code, r²SCAN single point (8 atoms, 75 k-points): 5 s on 4 vCPUs (AMD EPYC).", "Our DFT code, HSE06 single point (8 atoms, 147 k-points): 7.5 min on 16 vCPUs (AMD EPYC).", "Our DFT code, r²SCAN single point with band energies (8 atoms, 6×6×6 k-mesh, bands at 4 k-points): 9 s on 4 vCPUs (AMD EPYC).", "Our DFT code, r²SCAN DFPT permittivity and Born charges with their ground state (8 atoms, 75 k-points): 3.1 min on 4 vCPUs (AMD EPYC).", "Our DFT code, r²SCAN DFPT Γ-point phonons with their ground state (8 atoms, 75 k-points): 10 min on 4 vCPUs (AMD EPYC).", "pydefect, finite-size charge corrections, 10 runs: 2 to 3 s each on 4 vCPUs, summing to 21 s.", "Its runs, timed or not, include those on the perfect crystal, and the semilocal search for the defect's structures."]}}